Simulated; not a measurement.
{"formula": "NiCu3Al6", "space_group": "P3m1", "property": "optical response and colour of a metal", "method": {"name": "r²SCAN", "program": "dft", "known_error": "In our tests on 21 metals, its reflectance near 633 nm missed the measured one by 4 percentage points in the median, but by 19 to 28 in copper, TiN and AuAl₂, and in an earlier test by 38 in VN."}, "notes": ["The spectrum is that of independent particles, without local fields or spin–orbit coupling. The free electrons' damping isn't calculated, but taken as 0.1 eV. The transitions between bands are smeared by 0.1 eV, and their lifetimes, which would smooth peaks and dips, are left out.", "A reflectance is a flat surface's at normal incidence, and the colour is that of its mirror reflection in daylight. They and ε are means over polarisations. The film is free-standing and has that mean ε, and the sunlight is AM1.5G. The sphere is far smaller than the wavelength, and a value for a range is a mean over photon energy.", "r²SCAN puts the filled d bands of Cu too high, so any transitions from them begin too low, in a true metal by some tenths of an eV.", "The lowest plasmon is taken as the first energy at which ε₁ rises through zero with an ε₂ under 2, or under 5 if that zero is sharp. The strongest peak of energy loss can lie far higher. Over 8 eV ε₁ often grazes zero, so the plasmon can be many eV wide, and another zero could have counted. Its energy hasn't been tested against measurement."], "values": {"unscreened_plasma_energy_of_free_electrons_eV": 5.54, "least_unscreened_plasma_energy_over_polarisations_eV": 4.61, "polarisation_of_plasmon_and_onset": "across c", "lowest_plasmon_eV": 16.42, "interband_onset_eV": null, "reflectance_percent": {"450 nm": 57, "550 nm": 54, "633 nm": 53, "650 nm": 52}, "permittivity_at_633_nm": {"ε1": 9.0, "ε2": 24}, "interband_ε2": {"0.5 eV": 29, "0.75 eV": 10, "1 eV": 13, "1.25 eV": 18, "1.5 eV": 17, "2 eV": 24, "3 eV": 25, "5 eV": 6.5}, "colour_CIELAB": {"L*": 79, "a*": 0, "b*": -3, "C*": 3}, "sunlight_absorbed_by_an_opaque_piece_percent": 42, "daylight_through_a_10_nm_film_percent": 17, "width_of_hyperbolic_range_eV": 0.0, "absorption_of_a_small_sphere_in_water_um2_per_um3": {"400 to 700 nm": 9.6, "700 to 1350 nm": 6.6}, "mean_interband_ε2_from_800_to_2500_nm": 15}, "structure": {"cell": {"a": 4.092, "c": 9.829}, "sites": [["Ni", "1a", 0, 0, 0], ["Cu", "1a", 0, 0, 0.497], ["Cu", "1b", "1/3", "2/3", 0.1485], ["Cu", "1b", "1/3", "2/3", 0.6499], ["Al", "1a", 0, 0, 0.2458], ["Al", "1a", 0, 0, 0.7564], ["Al", "1b", "1/3", "2/3", 0.395], ["Al", "1b", "1/3", "2/3", 0.8999], ["Al", "1c", "2/3", "1/3", 0.0552], ["Al", "1c", "2/3", "1/3", 0.5754]], "relaxed_in": "r²SCAN", "starting_structure": "a guess, made by putting other elements into another crystal's structure, and relaxing or resizing it with learned potentials"}, "ground_state": {"method": "r²SCAN", "program": "dft", "energy_above_hull_meV_per_atom": 12, "magnetic_order": "none"}, "notes_on_the_results": {"notes": ["The free electrons' plasma energy is 5.54 eV (6.0 across c and 4.6 along c). The plasmon is given for light polarised across c, where the crystal conducts best. That polarisation's ε₁ first rises through zero at 1.40 eV, but with an ε₂ of 13 that is too damped to count as a plasmon. The lowest zero that is sharp, or has little loss, is the plasmon at 16.42 eV.", "Up to 8 eV, the mean ε₂ of the transitions between bands has a local peak of 25 at 2.5 eV. For light polarised across c, the ε₂ of the transitions between bands is already over 1 at 0.3 eV, the lowest energy that is looked at, so no onset is given. A clear window, in which it stays under 1 just above the plasmon, is looked for only where the plasmon lies under 5 eV.", "At 633 nm, depending on the polarisation, it reflects 50% across c and 58% along c, a contrast of 8 points.", "Between 0.5 and 5 eV, a small sphere of it in water absorbs with its most prominent peak at 1.42 eV, where its cross-section for each volume is 8.6 μm² per μm³ and ε is 0.72 + 13i for the polarisation that absorbs most. By 5 eV that cross-section has risen further, to 71. The sphere's plasmon needs ε₁ near −3.5 and a small ε₂.", "From 0.92 eV to 1.40 eV, ε₁ is negative for one polarisation and positive for another, and that is the widest of several such stretches. But to count as hyperbolic it has to be larger in size than ε₂ in both, and no such range is 0.05 eV wide. Within that stretch it comes nearest at 1.12 eV, where ε is −7.8 + 16i across c and 11 + 25i along c."]}, "run_times": {"this_property": ["r²SCAN single point with independent-particle optics (10 atoms, 540 k-points, 98 bands, k·p interpolation between the k-points): 66 s on 4 vCPUs (AMD EPYC)."]}}